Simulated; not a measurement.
{"formula": "GdVO3", "space_group": "Pnma", "property": "surface energy and band edges", "of": {"face": "(0 1 0)", "termination": "half a plane of V, with O at 0.40 Å beneath it as cut"}, "method": {"name": "r²SCAN+U (U = 1 eV on V) on a slab", "program": "dft"}, "notes": ["The cut leaves half of one plane on each side, and a face that ends in a whole plane can have very different values.", "The cut breaks 19.7 V–O (1.98 to 2.09 Å) and 13.2 Gd–O (2.67 Å) bonds per nm², for the two new faces together.", "In the slab, the orbitals that have a U started from the crystal's own filling. The free atoms were slightly shaken. The outer ions' other fillings weren't searched, and one may lie lower.", "The remaining notes are on the crystal's structure and ground state.", "In our tests on oxides, the gap in r²SCAN with a U missed measured ones by 0.5 eV on average, and was about as often too wide as too narrow.", "r²SCAN+U can choose the wrong magnetic order, or give one to a crystal that really has none."], "caution": "Some of these results are doubtful; see the notes after them.", "structure": {"cell": {"a": 5.702, "b": 7.59, "c": 5.33}, "sites": [["Gd", "4c", 0.0676, 0.25, 0.4821], ["V", "4a", 0, 0, 0], ["O", "4c", 0.4625, 0.25, 0.6054], ["O", "8d", 0.1918, 0.5531, 0.6988]], "relaxed_in": "r²SCAN+U (U = 1 eV on V)", "starting_structure": "a calculated one from the Materials Project", "slab": {"atoms": 80, "thickness_A": 15.2, "surface_cell": {"a": 5.7, "b": 10.66, "gamma": 90.0}}}, "values": {"surface_energy_J_per_m2": null, "ionisation_energy_eV": null, "electron_affinity_eV": null}, "ground_state": {"method": "r²SCAN+U", "program": "dft", "energy_above_hull_meV_per_atom": 0, "magnetic_order": "ferrimagnetic"}, "notes_on_the_results": {"notes": ["The slab, or the cell that it's set against, may not have kept the crystal's state of spins and orbitals. So its figures are unreliable, and none is given as a value.", "The slab is bare and stoichiometric. A learned potential (PET-OMat, with Tb for Gd) chose its cut and starting positions, from which r²SCAN+U relaxed it."], "on_the_method": {"known_error": "None applies, since it gives no value."}}, "run_times": {"this_property": ["The learned potential PET-OMat, first guess at the structure, which DFT may not use (20 atoms): 8 s on 4 vCPUs (Intel Xeon).", "The learned potential PET-OMat, screening and relaxations of candidate slabs, 4 runs: from 89 s (at most 96 atoms, 1 face) to 4.5 min (at most 200 atoms, 2 faces) on 16 vCPUs, summing to 10 min.", "r²SCAN+U relaxation in a fixed cell, with its SCF unconverged, 2 runs (80 atoms, spin-polarised, cell with vacuum): 30 min (9 k-points) and 55 min (12 k-points) on 16 vCPUs (AMD EPYC).", "r²SCAN+U relaxation in a fixed cell, 3 runs (spin-polarised, cell with vacuum): from 92 min (120 atoms, 9 k-points, 6 steps) to 4.0 h (80 atoms, 9 k-points, 9 steps) on 32 vCPUs (AMD EPYC), summing to 8.8 h.", "r²SCAN+U relaxation in a fixed cell, 5 runs (spin-polarised): from 5.3 min (20 atoms, 144 k-points, 4 steps) to 24 min (40 atoms, 75 k-points, 5 steps) on 16 vCPUs, summing to 74 min.", "r²SCAN+U single point, 10 runs (spin-polarised): from 25 s (20 atoms, 150 k-points) to 24 min (80 atoms, 15 k-points, cell with vacuum) on 16 vCPUs (AMD EPYC), summing to 55 min.", "r²SCAN+U single point, 4 runs (spin-polarised, cell with vacuum): from 9.7 min (80 atoms, 12 k-points) to 3.0 h (60 atoms, 110 k-points) on 32 vCPUs, summing to 5.0 h.", "r²SCAN+U single point with band energies, 2 runs (spin-polarised, cell with vacuum): 11 min (60 atoms, 24 k-points, bands at 29 k-points) and 77 min (120 atoms, 12 k-points, bands at 17 k-points) on 32 vCPUs.", "r²SCAN+U single point with band energies, 2 runs (20 atoms, bands at 1 k-point, spin-polarised): 60 s (36 k-points) and 2.3 min (96 k-points) on 4 vCPUs (Intel Xeon).", "HSE06 single point with band energies (20 atoms, 36 k-points, bands at 5 k-points, spin-polarised): 11 min on 16 vCPUs (Intel Xeon).", "HSE06 single point, with its SCF unconverged (80 atoms, 6 k-points, spin-polarised, cell with vacuum): 21 min on 32 vCPUs (AMD EPYC).", "HSE06 single point, unfinished (80 atoms, 6 k-points, spin-polarised, cell with vacuum): 5.0 h on 32 vCPUs (AMD EPYC).", "HSE06 single point, unfinished (40 atoms, 12 k-points, spin-polarised, cell with vacuum): 20 h on 16 vCPUs (AMD EPYC).", "r²SCAN+U single point, with its SCF unconverged (60 atoms, 30 k-points, spin-polarised, cell with vacuum): 93 min on 16 vCPUs (AMD EPYC).", "r²SCAN+U single point, out of memory (60 atoms, 30 k-points, spin-polarised, cell with vacuum): 13 s on 16 vCPUs (AMD EPYC).", "Together these used 1067 vCPU-hours.", "These runs were for 4 cuts of its faces together."]}}